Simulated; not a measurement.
{"material": "amorphous C₅₅H₄₅ at 2.090 g/cm³", "nominal_atomic_percent": {"C": 55.0, "H": 45.0}, "how_its_cells_were_made": "Learned potentials (NEPs) cooled 6 melts of about 147 atoms (starting temperature 4000 K) at 8.8 to 140 K/ps, at the stated density. Of several coolings of each, the amorphous one of lowest energy was annealed by the learned potential PET-MAD. The amorphous ones were 6 from NEP89. VASP, in r²SCAN+rVV10 without spin, then relaxed each glass's atoms at 0 K. Springs hindered gas molecules from forming while it was hot. The density is an input. So fast a quench leaves far more dangling bonds than a real film has, and the composition may really crystallise or unmix.", "cell": "Number 3 of 6. One cell's values scatter about the glass's.", "atoms_in_the_cell": {"C": 81, "H": 66}, "structure": {"method": "A learned potential's quench, last relaxed in r²SCAN+rVV10 by our DFT code.", "cubic_cell_side_angstrom": 9.382, "positions_angstrom": {"C": [[0.49, 1.92, 5.77], [1.45, 5.39, 5.57], [0.13, 5.15, 2.81], [3.43, 1.03, 3.35], [5.05, 4.12, 5.14], [8.94, 1.02, 9.01], [1.8, 0.01, 5.88], [1.48, 9.03, 4.42], [1.8, 6.61, 4.79], [6.86, 1.92, 7.83], [4.35, 3.93, 1.71], [3.68, 8.35, 1.31], [5.21, 7.15, 7.62], [7.73, 0.91, 3.14], [1.27, 7.62, 1.93], [5.31, 8.81, 5.83], [1.58, 4.22, 7.84], [9.27, 3.77, 0.81], [3.13, 2.47, 8.64], [9.23, 5.05, 1.48], [0.02, 2.65, 1.59], [0.9, 0.85, 6.68], [6.78, 0.14, 3.77], [3.3, 5.97, 0.82], [2.83, 2.81, 6.26], [5.63, 2.02, 8.75], [0.71, 0.68, 8.02], [8.86, 6.34, 0.79], [7.99, 6.47, 5.19], [0.95, 7.83, 8.84], [0.07, 7.48, 7.72], [8.22, 2.21, 3.84], [4.06, 3.77, 6.26], [6.6, 5.62, 3.21], [4.48, 5.17, 1.08], [8.83, 7.67, 4.8], [3.06, 3.45, 2.27], [0.1, 2.73, 3.08], [0.51, 4.06, 3.63], [6.57, 6.23, 4.63], [6.69, 4.84, 6.85], [8.17, 9.07, 9.14], [7.81, 7.24, 1.56], [1.2, 4.13, 4.8], [0.1, 4.05, 7.63], [2.42, 3.01, 7.67], [4.01, 8.57, 5.46], [3.72, 5.06, 7.02], [4.24, 1.51, 8.38], [2.22, 5.32, 6.94], [7.11, 3.26, 4.06], [8.67, 3.58, 8.82], [2.36, 8.63, 2.03], [6.94, 4.33, 3.09], [1.51, 9.08, 8.72], [8.7, 1.74, 5.17], [1.64, 2.82, 5.31], [5.71, 1.7, 5.33], [6.05, 0.43, 4.96], [3.73, 7.29, 0.23], [0.72, 7.19, 0.65], [5.39, 3.1, 1.94], [8.01, 2.21, 8.76], [0.94, 7.63, 4.67], [8.34, 0.48, 1.89], [4.7, 6.13, 6.59], [6.75, 3.55, 1.83], [5.19, 7.09, 9.16], [2.97, 8.9, 6.36], [2.94, 1.93, 2.23], [5.55, 8.39, 7.17], [5.72, 5.92, 0.66], [5.79, 5.36, 5.75], [6.02, 2.99, 4.83], [6.45, 6.52, 1.93], [3.68, 8.13, 4.1], [2.69, 9.07, 3.47], [3.13, 6.7, 4.14], [8.12, 8.16, 7.98], [7.93, 8.71, 1.04], [9.13, 1.34, 1.13]], "H": [[6.04, 7.19, 4.59], [4.13, 9.28, 0.97], [0.68, 0.27, 4.03], [1.47, 6.73, 2.51], [8.52, 8.07, 3.84], [3.23, 9.08, 7.38], [2.73, 6.08, 1.73], [1.91, 1.72, 2.01], [7.9, 6.55, 6.26], [2.93, 2.82, 0.24], [8.57, 8.51, 5.45], [3.23, 1.81, 6.14], [4.38, 7.99, 2.03], [5.54, 3.07, 9.02], [4.69, 3.23, 6.95], [7.37, 7.41, 8.16], [5.9, 1.5, 0.29], [6.42, 5.35, 0.07], [0.52, 7.8, 6.8], [4.08, 0.57, 8.91], [8.45, 6.09, 9.2], [2.03, 6.29, 7.39], [5.97, 9.05, 7.91], [4.17, 6.75, 5.92], [7.11, 5.65, 7.44], [3.47, 1.59, 1.35], [7.48, 2.22, 0.31], [3.13, 7.55, 8.75], [4.62, 8.12, 3.56], [2.18, 0.14, 0.05], [6.82, 2.61, 7.0], [2.97, 3.83, 3.29], [9.38, 6.09, 3.28], [4.21, 1.2, 7.36], [1.89, 0.12, 1.6], [8.06, 1.02, 5.65], [5.8, 7.33, 2.25], [6.09, 4.27, 7.54], [5.75, 7.98, 0.07], [3.52, 1.52, 4.31], [3.9, 4.86, 8.08], [0.83, 1.99, 3.36], [7.81, 4.25, 8.82], [4.46, 0.76, 3.12], [8.24, 7.33, 2.55], [7.39, 2.7, 1.83], [7.49, 4.23, 6.47], [3.06, 6.36, 3.12], [6.95, 4.14, 0.96], [7.82, 8.69, 7.08], [6.6, 8.56, 3.31], [3.84, 6.01, 4.56], [4.58, 4.42, 4.2], [0.44, 8.07, 2.48], [5.0, 1.71, 6.12], [2.21, 3.89, 1.74], [9.33, 6.42, 7.68], [8.49, 5.52, 5.0], [0.47, 5.63, 5.95], [5.24, 2.14, 2.4], [9.07, 5.0, 7.34], [2.01, 2.3, 4.43], [9.25, 3.4, 6.8], [2.55, 5.48, 0.19], [1.68, 4.53, 8.88], [6.98, 0.95, 7.38]]}}, "density": {"method": "It's an input.", "g_per_cm3": 2.09}, "pressure": {"method": "The static pressure at that density, in r²SCAN+rVV10 by our DFT code.", "known_error": "It was within 1.5 GPa of VASP's in 19 films. It depends on the quench, and isn't a prediction of a deposited film's stress.", "caution": "Some of these results are doubtful; see the notes after them.", "gpa": 13.0, "notes_on_the_results": {"caution": ["At this density the quenched network is strongly compressed, so the values below aren't those of a film that is free of stress."]}}, "thermal_conductivity": {"method": "Calculated by the harmonic theory of Allen and Feldman, in r²SCAN+rVV10 without spin, by our plane-wave PAW DFT code. That relaxed the cell's atoms again at its volume, to 0.003 eV/Å, and found its force constants by perturbation theory, at 500 eV and the k-point (¼, ¼, ¼). They were interpolated to 4×4×4 wavevectors. The long-ranged forces of the Born charges are left out in this cell, where the filled and empty levels at that k-point, which may be a defect's, lie within 0.5 eV, and the levels there are smeared by 0.05 eV. A mode's diffusivity sums its couplings to the others by the heat flux, and we gave that sum's delta function a Gaussian's standard deviation of 2.6 meV, which is four spacings of the lower half of the modes. The modes have Bose–Einstein statistics, and the structure is frozen at every temperature. Anharmonicity, the long free paths of sound waves, any electrons' heat and a film's interfaces are left out.", "known_error": "It failed its check, and can read far too low. For 17 films of silicon nitride, silicon and carbon at room temperature, it gave a median 0.7 of the measured value, and 0.4 to 1.0 for eight in ten. It told them apart no better than one constant does. Hydrogenated silicon came out at a third of the measured value, and a bulk diamond-like carbon at under a tenth. Three carbon films read 0.8 to 1.5 at room temperature, and 0.4 to 0.9 at 100 K.", "cautions": ["Some of these results are doubtful; see the notes after them."], "at_300_k_w_per_m_k": 1.24, "along_x_y_and_z_at_300_k_w_per_m_k": [1.15, 1.34, 1.23], "by_temperature_w_per_m_k": {"100 K": 0.396, "150 K": 0.663, "200 K": 0.892, "250 K": 1.08, "300 K": 1.24, "400 K": 1.48, "500 K": 1.64, "600 K": 1.75}, "notes_on_the_results": {"cautions": ["In this cell, halving or doubling the Gaussian changes the value at 100 K by 22%."]}}, "run_times": ["r²SCAN+rVV10 relaxation, perturbation theory and Allen–Feldman sums in our DFT code (147 atoms): 574 s on 16 vCPUs (AMD EPYC)."]}